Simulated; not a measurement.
{"formula": "Tl3AsCl6", "space_group": "P2_1/c", "property": "orbital make-up of the electronic states", "method": {"name": "r²SCAN+rVV10, with Löwdin's projections of the states", "program": "our DFT code", "known_error": "In our tests on 61 crystals, our DFT code and VASP agreed within 0.05 eV on a centre and 1 point on a share nine times in ten, but another choice of orbitals often changes a share by 10 to 60% of itself, and typically moves a centre by 0.1 eV, or by 0.3 for an early metal's d and 0.7 for a metal's p."}, "notes": ["Our DFT code projects the states on free atoms' orbitals, made orthogonal by Löwdin's method, and our own script averages over energy, so counts and shares are approximate.", "A shell's centre is the mean energy of the middle 80% of its filled states, over all its element's atoms, and its marks are the means around their 10% and 90% points. Its count includes its share of the bonds, so a formally empty shell has one too.", "Energies are from the valence-band top, and states are counted down to −17 eV. A shell may have gaps between its marks, so its centre is a mean and needn't be a level. Weight in a distant band can pull a mark far out, and the centre too.", "The shares of the highest filled and the lowest empty state are means over any states that are degenerate with them. Those within 0.3 eV can differ, since a flatter band nearby can outweigh that state.", "The rest of the states lies in shells that aren't named, such as most elements' outer s, or in no orbital, as between the atoms.", "These states are calculated without spin–orbit coupling, which would split Tl 6p.", "The remaining notes are on the crystal's structure and ground state.", "Without spin–orbit coupling, the gap in r²SCAN+rVV10 of a halide of Tl or Pb is typically about 10% too narrow.", "With spin–orbit coupling a gap in r²SCAN+rVV10 is usually too narrow, so it needn't be nearer the real one than the gap without."], "caution": "The crystal's structure or ground state is in some doubt; see the notes after the results.", "structure": {"cell": {"a": 6.837, "b": 8.116, "c": 12.054, "beta": 120.29}, "sites": [["Tl", "2a", 0, 0, 0], ["Tl", "4e", 0.1999, 0.0882, 0.7507], ["As", "2d", 0.5, 0, 0.5], ["Cl", "4e", 0.1524, 0.1524, 0.4617], ["Cl", "4e", 0.2929, 0.7305, 0.4352], ["Cl", "4e", 0.3987, 0.0519, 0.2728]], "relaxed_in": "r²SCAN+rVV10", "starting_structure": "a calculated one from the Alexandria database"}, "values": {"filled_shells": {"Tl 6s": {"electrons_per_atom": 1.9, "centre_eV": -3.76, "lower_mark_eV": -5.6, "upper_mark_eV": -1.1}, "Tl 6p": {"electrons_per_atom": 0.8, "centre_eV": null, "lower_mark_eV": null, "upper_mark_eV": -2.0}, "As 4s": {"electrons_per_atom": 2.0, "centre_eV": -9.71, "lower_mark_eV": -15.6, "upper_mark_eV": -0.9}, "As 4p": {"electrons_per_atom": 2.2, "centre_eV": null, "lower_mark_eV": null, "upper_mark_eV": -3.8}, "Cl 3p": {"electrons_per_atom": 5.4, "centre_eV": -2.72, "lower_mark_eV": -5.0, "upper_mark_eV": -1.3}}, "shares_within_0.3_eV_of_the_valence_band_top_percent": {"Cl 3p": 64, "Tl 6s": 19, "As 4s": 13, "Tl 6p": 2, "As 4p": 1, "the rest": 1}, "shares_within_0.3_eV_of_the_conduction_band_bottom_percent": {"Tl 6p": 37, "As 4p": 36, "Cl 3p": 14, "Tl 6s": 2, "the rest": 11}, "shares_of_the_highest_filled_state_percent": {"Cl 3p": 65, "Tl 6s": 21, "As 4s": 13, "the rest": 1}, "shares_of_the_lowest_empty_state_percent": {"Tl 6p": 45, "As 4p": 30, "Cl 3p": 9, "Tl 6s": 2, "the rest": 13}}, "ground_state": {"method": "r²SCAN+rVV10", "program": "our DFT code", "energy_above_hull_meV_per_atom": 34, "magnetic_order": "none"}, "notes_on_the_results": {"notes": ["Part of Tl 6p lies far down, among the s bands, which pull its lower mark down to −15.4 eV, and can pull its centre too, which comes out at −5.62 eV, so neither is given as a value.", "Part of As 4p lies far down, among the s bands, which pull its lower mark down to −15.1 eV, and can pull its centre too, which comes out at −5.88 eV, so neither is given as a value.", "The remaining notes are on the crystal's structure and ground state.", "Another structure of this formula, one built by analogy with a form of Tl₃BiCl₆, in space group P4_2/m, lies 31 meV per atom below the crystal."]}, "run_times": {"this_property": ["Our DFT code, r²SCAN+rVV10 single point with density of states (20 atoms, 36 k-points, 336-point k-mesh for the density of states): 66 s on 16 vCPUs (Intel Xeon)."]}}